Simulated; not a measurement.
{"formula": "ScPt2Au", "space_group": "I4/mmm", "property": "plasma frequency and Fermi velocity", "method": {"name": "r²SCAN", "program": "The DFT code and BoltzTraP2 26.3.1", "known_error": "In our tests on 28 metals, its plasma frequencies missed the measured ones by 13% in the median and were mostly too high, most of all in the magnets Fe and FeSn, at 1.7 and 2.6 times the measured."}, "notes": ["BoltzTraP2 interpolated the bands from 278 irreducible k-points. The sums over the Fermi surface are at 300 K, without spin–orbit coupling. The plasma frequency is Drude's, unscreened. All electrons are taken to have one mean free path λ, which isn't calculated. Correlations that make electrons heavier are left out."], "caution": "The crystal's structure or ground state is in some doubt; see the notes after the results.", "structure": {"cell": {"a": 4.06, "c": 8.014}, "sites": [["Sc", "2a", 0, 0, 0], ["Pt", "4d", 0, 0.5, 0.25], ["Au", "2b", 0, 0, 0.5]], "relaxed_in": "r²SCAN", "starting_structure": "a calculated one from the Alexandria database"}, "values": {"plasma_frequency_eV": 4.86, "rms_fermi_velocity_1e5_m_per_s": 6.66, "resistivity_times_mean_free_path_1e-16_ohm_m2": 14.5, "lowest_plasma_frequency_eV": 4.43, "highest_plasma_frequency_eV": 5.62, "resistivity_times_mean_free_path_along_best_axis_1e-16_ohm_m2": 11.3, "resistivity_times_mean_free_path_along_worst_axis_1e-16_ohm_m2": 16.9}, "ground_state": {"method": "r²SCAN", "program": "dft", "energy_above_hull_meV_per_atom": 57, "magnetic_order": "none"}, "notes_on_the_results": {"notes": ["The plasma frequency is 4.43 eV in the ab plane and 5.62 along c, with a root mean square of 4.86. On their own k-mesh, these sums have 0.34 states per eV and atom at the Fermi level.", "The resistivity times λ is 16.9 × 10⁻¹⁶ Ω m² in the ab plane and 11.3 along c, with a harmonic mean of 14.5.", "The remaining notes are on the crystal's structure and ground state.", "Another structure of this formula, one from Alexandria in space group P4/mmm, lies 52 meV per atom below the crystal."]}, "run_times": {"this_property": ["r²SCAN single point with band energies, 3 runs (4 atoms, 800 k-points): from 12 s (bands at 105 k-points) to 14 s (bands at 320 k-points) on 4 vCPUs (Intel Xeon), summing to 40 s.", "BoltzTraP2, band interpolation and Boltzmann transport, 2 runs (4 atoms, 3 bands): 7 s (278 irreducible k-points) and 8 s (105 irreducible k-points) on 4 vCPUs (Intel Xeon).", "Together these used 3.7 vCPU-minutes."]}}